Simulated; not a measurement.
{"step": "MoOCl4* → MoCl4* + O*", "covered_by": "Mo*, 24 in the cell, or 17.7 a nm²", "face": "Mo₃Si(110)", "about": "Part of a network of reactions for the thermal atomic layer deposition of Mo3Si on itself. The slab was cut from the crystal at rev-vdW-DF2's lattice (a = 4.891 Å), and is 6.7 Å thick, with its lowest 44% of atoms held and Si outermost. In rev-vdW-DF2 it had the lowest surface energy of 15 endings of 5 low-index faces that aren't polar, each in its smallest cell, at chemical potentials midway between those of the film's equilibria with its two neighbouring solids. In rev-vdW-DF2's tests of this slab with Cl, CO and an adatom, a finer k-mesh than the energies' moved an energy of adsorption by up to 0.008 eV (0.5%), a wider cell (where the site was the same) by 0.005 eV (0.3%), and more held layers by 0.05 eV (3.1%), where the percentages are of those energies' mean size.", "method": "Plane-wave PAW DFT in our DFT code. rev-vdW-DF2 made the structures and vibrations, from starts that learned potentials proposed, and r²SCAN+rVV10, optB88-vdW and RPBE are single points on those structures. optB88-vdW is close kin to rev-vdW-DF2, so their agreement shows little. RPBE has no dispersion, so it binds large fragments too weakly, to the slab and to each other. A star marks what is adsorbed. Energies are electronic, with no zero-point energy unless they say so. PET-MAD ran with D3 dispersion. The slab is Mo48Si24, with its lowest 32 atoms held, in a cell of 1.35 nm² by 27.5 Å, with a dipole correction. Its k-mesh is 2×2 shifted for structures and 3×3 shifted for energies, which are extrapolated from a Gaussian smearing of 0.2 eV. Each energy had a search for lower electronic states. rev-vdW-DF2's also tested for a magnet, and the other methods have spin only where it found one. In a bond or a structure the slab's atoms are marked (s) and the layer's (l), and z is from the slab's highest atom under the layer alone. Atoms count as bonded within 1.22 times the sum of their covalent radii plus 0.1 Å, and hollows of different stacking aren't told apart. Wavenumbers are with the slab held still, so by the reduced mass the stretch of a bond to one of its atoms is too low, by up to about half where that atom is much the lighter. The layer is held still too, so the stretch of a heavy atom's bond to one of its light atoms can be several times too low. The layer serves as the surface. Its atoms stay near their places in the lowest arrangement found in which all touch the slab, and none of the slab's moves by over about 1.8 Å. Each energy is taken against that layer alone. Whatever the equation names is added to the whole layer. Whether such a layer would form, or last at a process's temperature, isn't tested here. Each reactant and product is at its lowest found, in a cell of its own with the whole layer.", "the_layer_alone_in_rev-vdW-DF2": {"copies_by_their_bonds": {"Mo to 3 Mo and 3 Si": 8, "Mo to 2 Mo and 2 Si": 8, "Mo to 1 Si": 8}, "contacts_of_bonding_length_between_copies": {"Mo–Mo": 80}}, "search": "The learned potential PET-MAD began 18 scans and 40 guesses with the bonds half made, and refined the lowest. DFT tried 1 of its lowest paths, and a lower one may exist. Moves between sites are taken to be faster than the step.", "known_errors": ["Against 15 barriers of small molecules on Ru, Rh, Ir and NiAl, derived from measurements (three are those of functionals that match molecular beams, one of them RPBE), the mean absolute error was 0.41 eV (46% of the mean size) in rev-vdW-DF2, 0.50 (55%) in r²SCAN+rVV10, 0.35 (39%) in optB88-vdW and 0.16 (18%) in RPBE. On average rev-vdW-DF2 put the 7 from the gas 0.56 eV (77%) too low, the 5 splittings on the surface 0.29 eV (31%) too low and the 3 recombinations 0.28 eV (22%) too high. In rev-vdW-DF2, 29 differences between them of over 0.2 eV (0.87 on average) were 58% off, and 86% had the right sign. So rev-vdW-DF2 missed our pass mark (0.2 eV and 25%, with differences under 50% off and 85% right in sign). RPBE met it. Trends between faces are barely tested. No measured case had a halogen, a precursor or a large ligand, or was on Mo or a silicide.", "In all 26 whole reactions that were checked against tabulated enthalpies (of metal halides, carbonyls and RuO₄), all four methods put the way from the gaseous precursor to the film too far uphill, by a mean 1.6 to 1.9 eV a molecule (47% to 57% of the mean size). Their spread doesn't show this error, and how it's shared among the steps is unknown.", "That check is of clean faces. Among spectators only two values were checked, water's binding among O on Ru and CO's barrier to burning among O on Rh (with 0.44 of a layer, against the measured 0.5), and the mean absolute error was 0.18 eV (20% of the mean size) in rev-vdW-DF2, 0.33 (37%) in r²SCAN+rVV10, 0.18 (21%) in optB88-vdW and 0.27 (30%) in RPBE. These are too few for a pass.", "A lower arrangement may exist. A fragment that is no step's reactant has seldom had such a start.", "Of 161 random states and tops on covered faces, a search twice as long from another seed found one lower by over 0.1 eV for 29 (18%), by 1.12 eV at most, and only a higher one for 25. It found one for 1 of the 2 that had none.", "In 14 random cases with no spin in the narrower cells, VASP's r²SCAN+rVV10 gave the saddles' heights over their two ends within 0.008 eV of this program's on average (1.0% of their mean size), and 0.04 eV at worst."], "outcome": "The top is a saddle that was converged on DFT's forces, with a negative curvature along its mode. DFT relaxations from its two sides gave the structures before and after it. Those could stop at 0.05 eV/Å, so either may be a shelf and no true minimum.", "top_above_the_reactants_eV": {"covered": {"rev-vdW-DF2": 0.18, "r²SCAN+rVV10": 0.23, "optB88-vdW": 0.18, "RPBE": 0.14, "range": "0.09 eV, 49% of their mean size (0.05 eV without RPBE)"}, "clean": {"rev-vdW-DF2": 0.47, "r²SCAN+rVV10": 0.45, "optB88-vdW": 0.46, "RPBE": 0.45}}, "top_above_the_free_molecule_eV": {"covered": {"rev-vdW-DF2": -7.72, "r²SCAN+rVV10": -8.46, "optB88-vdW": -7.64, "RPBE": -5.7, "range": "2.76 eV, 37% of their mean size (0.82 eV without RPBE)", "signs": "agree"}, "clean": {"rev-vdW-DF2": -3.01, "r²SCAN+rVV10": -3.22, "optB88-vdW": -3.04, "RPBE": -1.19}}, "rise_of_the_top_from_the_clean_face_eV": {"rev-vdW-DF2": -4.7, "r²SCAN+rVV10": -5.24, "optB88-vdW": -4.6, "RPBE": -4.51, "range": "0.73 eV, 15% of their mean size (0.64 eV without RPBE)", "signs": "agree"}, "rates": {"about": "By transition-state theory, at kT/h over the highest in free energy of the top and the two sides, with no tunnelling, diffusion or count of equivalent paths. Where two fragments meet, a constant is per site, and is to be multiplied by both coverages. The adsorbate's atoms vibrate harmonically on a rigid slab, with imaginary modes and those under 50 cm⁻¹ raised to that, which understates the entropy of what is loosely bound. They leave out the layer's own vibrations and the entropy of its arrangements. The products apart have no energy here, so no rise to them is counted.", "°C": [200, 300, 400], "forward": {"rev-vdW-DF2_zero_point_change_to_the_top_eV": -0.01, "rev-vdW-DF2_prefactor_over_the_top_at_300_°C_per_s": "3.7e+12", "log10_rate_constant_per_s": {"rev-vdW-DF2": [10.8, 11.1, 11.3], "r²SCAN+rVV10": [10.2, 10.6, 10.9], "optB88-vdW": [10.8, 11.1, 11.3], "RPBE": [11.2, 11.5, 11.6], "range": [1.0, 0.9, 0.7], "range_without_RPBE": [0.6, 0.5, 0.4]}}, "from_the_gas": {"about": "Of an ideal gas that is trapped at every collision, and then either leaves or takes this step, on 15 sites a nm².", "collisions_per_site_and_s_at_10_Pa": [5100.0, 4600.0, 4300.0], "log10_chance_per_collision": {"rev-vdW-DF2": [0.0, 0.0, 0.0], "r²SCAN+rVV10": [0.0, 0.0, 0.0], "optB88-vdW": [0.0, 0.0, 0.0], "RPBE": [0.0, 0.0, 0.0], "range": [0.0, 0.0, 0.0], "range_without_RPBE": [0.0, 0.0, 0.0]}}}, "in_rev-vdW-DF2": {"apart": {"MoOCl4*": "Mo to 6 Mo; Cl to 2 Mo (×2); Cl to 1 Mo; O to 3 Mo"}, "along_the_path": {"before": {"eV_against_the_top_on_the_structures_mesh": -0.17, "parting_Mo1–O6_Å": 2.22, "bonded": "Mo to 6 Mo; Cl to 2 Mo (×2); Cl to 1 Mo; O to 3 Mo"}, "top": {"eV_against_the_top_on_the_structures_mesh": 0.0, "parting_Mo1–O6_Å": 2.93, "bonded": "Mo to 6 Mo; Cl to 2 Mo (×2); Cl to 1 Mo; O to 3 Mo"}, "after": {"eV_against_the_top_on_the_structures_mesh": 0.0, "parting_Mo1–O6_Å": 3.08, "bonded": "Mo to 6 Mo; Cl to 2 Mo (×2); Cl to 1 Mo; O to 3 Mo"}}, "at_the_top": {"bonds_to_the_slab_Å": {"Mo1–Mo(l)": [2.78, 2.8, 2.85, 2.95, 3.04, 3.32], "Cl2–Mo(l)": [2.48, 2.52], "Cl3–Mo(l)": [2.38], "Cl5–Mo(l)": [2.44, 2.52], "O6–Mo(l)": [1.99, 2.02, 2.13]}, "own_bonds_Å": {"Mo1–Cl2": 2.57, "Mo1–Cl3": 2.52, "Mo1–Cl4": 2.37, "Mo1–Cl5": 2.53}, "bader_charge_e": -2.32, "bader_charges_e": {"Mo1": 0.91, "Cl2": -0.57, "Cl3": -0.54, "Cl4": -0.53, "Cl5": -0.56, "O6": -1.03}, "work_function_eV": {"the_layer_alone": 4.19, "with_it": 5.0}, "wavenumbers_cm-1": "37 62 76 91 142 143 166 168 186 190 221 249 252 273 288 316 408 509", "structure_Å": "Mo1 0.00 0.00 3.84; Cl2 2.22 1.27 4.04; Cl3 1.08 -1.97 4.97; Cl4 -0.31 1.05 5.94; Cl5 -2.21 -1.02 4.54; O6 -1.64 2.35 3.23; Mo(l) 1.44 -2.05 2.62; Mo(l) -0.25 1.96 1.65; Mo(l) -1.91 -2.40 2.55; Mo(l) -2.46 0.61 2.64; Mo(l) -0.73 -0.90 1.02; Mo(l) 1.81 0.55 1.70; Mo(l) 2.01 3.31 2.58; Mo(l) -2.29 3.42 1.67"}}, "notes": ["MoCl4* has no energy on this layer, as no state was found in which both stay whole."], "doubts": ["Some of these results are doubtful; see the notes after them."], "notes_on_the_results": {"doubts": ["In rev-vdW-DF2 1 of 3 starts of MoOCl4* didn't stay as they were. The lowest of those became MoOCl2* + 2 Cl*, 1.47 eV below the given state, which may be short-lived.", "On PET-MAD 104 of 112 starts of MoOCl4* broke up, so it may split as it lands. Its state is only the lowest that stayed whole.", "On a rigid slab the saddle has no imaginary mode, so its lowest one is left out of the rates."]}, "run_times": ["a search for a fragment's layers with the learned potential PET-MAD (100 atoms): 3,486 s on 16 vCPUs (AMD EPYC).", "anneals by molecular dynamics, and relaxations with a learned potential, and not DFT (96 atoms): 92 s on one shared H100.", "relaxations with a learned potential, and not DFT (96 atoms): 1 s on one shared H100.", "rev-vdW-DF2 relaxation of a slab in our DFT code, 5 runs (96 atoms): 202 to 279 s each on 16 vCPUs (AMD EPYC, Intel Xeon).", "rev-vdW-DF2 single point on a slab in our DFT code, with a search for lower electronic states, 4 runs (96 to 102 atoms): 47 to 1,513 s each on 16 vCPUs (AMD EPYC, Intel Xeon).", "a search for a fragment's poses with the learned potential PET-MAD (102 atoms): 2,111 s on 16 vCPUs (Intel Xeon).", "a search for a step's saddles with the learned potential PET-MAD (102 atoms): 3,438 s on 16 vCPUs (Intel Xeon).", "rev-vdW-DF2 search for a saddle and its ends in our DFT code, with the learned potential PET-MAD choosing the steps (102 atoms): 998 s on 16 vCPUs (Intel Xeon).", "r²SCAN+rVV10 single point on a slab in our DFT code, with a search for lower electronic states, 2 runs (96 to 102 atoms): 383 to 403 s each on 16 vCPUs (Intel Xeon).", "optB88-vdW single point on a slab in our DFT code, with a search for lower electronic states, 2 runs (96 to 102 atoms): 114 to 203 s each on 16 vCPUs (Intel Xeon).", "RPBE single point on a slab in our DFT code, with a search for lower electronic states, 2 runs (96 to 102 atoms): 61 to 176 s each on 16 vCPUs (AMD EPYC, Intel Xeon).", "rev-vdW-DF2 force constants of an adsorbate by finite differences in our DFT code (102 atoms): 1,790 s on 16 vCPUs (Intel Xeon)."]}